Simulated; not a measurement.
{"material": "I4/mmm NbGa₃(001) on P-3m1 PtSe₂(0001)", "family": "joints between two conductors", "design": {"substrate": "PtSe2", "film": "NbGa3", "fit": 1}, "method": "One abrupt interface between two stoichiometric slabs in vacuum, at 0 K, with the film strained to the substrate. Indices are on the axes of each space group's standard setting. Each crystal was relaxed beforehand in r²SCAN+rVV10 in VASP. The learned potential PET-MAD ranked its faces and endings, and with D3 chose the arrangement, and but for magnetic metals and some other magnets set the film's thinning and inner displacements and each slab's far face, which DFT holds as they are. r²SCAN+rVV10 in our DFT code (PAW, 480 eV, dipole correction) relaxed up to 6 Å on each side of the interface, and the same atoms of each slab alone, for up to three pairs of endings. The values are those of the pair with the highest work of separation less the cost of its two cuts, which is the potential's less what the bare slabs gain in DFT.", "check_against_measurements": {"summary": "The works were compared with published values for 30 pairs. The 6 pairs of solid elements, whose values rest on estimated surface energies, were 0.27 J/m² off (root mean square), but the 24 of a metal on a carbide, nitride or boride, mostly measured as liquid drops and then raised by 28% (the median by which the solid metals' calculated surface energies exceed their liquids' measured surface tensions), were 1.3 J/m² too high on average, and their differences hardly beat predicting none (1.15 against 1.26 J/m²). The work functions of 41 faces, nearly all of elements, were 0.31 eV off, and 0.11 eV too low on average. Works between other compounds, and the distance, are unchecked. About a fifth of the library was added after this comparison: most of its magnets, ordered alloys and semimetals, every crystal of over 24 atoms, and those with Pr, Nd or a noble gas.", "properties": {"work of separation": {"bar": "missed, with an error in a change of 1.18 J/m², against a bar of 0.45 and 1.44 for predicting no change", "least_change_taken_as_resolved": "1.45 J/m²"}, "contact potential": {"bar": "missed, with an error in a change of 0.41 eV, against a bar of 0.30 and 0.82 for predicting no change", "least_change_taken_as_resolved": "0.45 eV"}}}, "warnings": ["Nothing tests how far the two crystals would react in time, or whether this interface could be grown. Other faces, endings or oxygen contents can give very different values."], "caution": "Some of these results are doubtful; see the notes after them.", "substrate": {"formula": "PtSe2", "space_group": "P-3m1", "lattice_lengths_A": [3.73, 3.73, 5.346], "face": "(0001)", "cells_in_the_ending": 1, "outer_planes_before_relaxing": "Se, Pt at 1.3 Å, Se at 2.6 Å", "on_the_relaxed_bare_face": "each element's outermost atom lies at a depth of 0.0 Å for Se and 1.3 Å for Pt", "bare_work_function_eV": 4.95}, "film": {"formula": "NbGa3", "space_group": "I4/mmm", "lattice_lengths_A": [3.779, 3.779, 8.69], "face": "(001)", "cells_in_the_ending": 1, "outer_planes_before_relaxing": "NbGa, Ga₂ at 2.2 Å", "on_the_relaxed_bare_face": "each element's outermost atom lies at a depth of 0.0 Å for Ga and 0.4 Å for Nb", "note": "The lattice lengths are the unstrained crystal's, and the bare levels the strained film's.", "bare_work_function_eV": 4.41}, "fit": "5 cells of NbGa₃(001) on 6 of PtSe₂(0001), with [100] along [11-20], in 72.3 Å² and 114 atoms; the film is strained by +2.6% and −1.3% in the plane and −0.2% along its normal", "values": {"work_of_separation_J_per_m2": 1.11, "shortest_distance_across_A": 2.59, "contact_potential_eV": -0.54}, "standard_errors": {"contact_potential_eV": 0.18}, "definitions": {"work_of_separation_J_per_m2": "The energy to part the interface into two relaxed slabs, with the film still strained.", "shortest_distance_across_A": "The shortest distance between an atom of the substrate and one of the film.", "contact_potential_eV": "The film's work function less the substrate's, on the bare faces that join.", "standard_errors": "Rough allowances for tied endings, a field in a slab, charge in r²SCAN's bands or a semimetal's gap on the k-mesh. They aren't statistical, and leave out the method's own error."}, "search": ["the learned potential PET-MAD, with D3's dispersion, relaxed 32 placings of 2 pairs of endings, and has a work of separation of 1.57 J/m² for this one", "PtSe₂ ends, before relaxing and in one cell of its face, in Se, Pt at 1.3 Å, Se at 2.6 Å", "NbGa₃ ends, before relaxing and in one cell of its face, in NbGa, Ga₂ at 2.2 Å"], "other_endings": ["in the same DFT with NbGa₃ ending in Ga₂, NbGa at 2.2 Å, which ranks 0.43 J/m² behind: contact potential −0.29 eV and work of separation 0.67 J/m², with a bare work function of 4.66 eV for NbGa₃ and Ga–Se nearest across (its joined cell's furthest atom, of Se, moved 0.28 Å)"], "bonding": "shortest distance across 2.59 Å (Ga–Se, the film's atom first); contacts within 1.17 times their covalent radii and 0.7 Å of both atoms' shortest: Ga–Se 5.5 per nm² at 2.59–2.82 Å, Nb–Se 9.7 per nm² at 2.59–2.85 Å", "structure": {"cell_A": [[3.73, 0.0, 0.0], [0.0, 19.383, 0.0], [0.0, 0.0, 40.32]], "symbols": "Se Pt Se Se Pt Se Se Pt Se Se Pt Se Se Pt Se Se Pt Se Se Pt Se Se Pt Se Se Pt Se Se Pt Se Se Pt Se Se Pt Se Se Pt Se Se Pt Se Se Pt Se Se Pt Se Se Pt Se Se Pt Se Ga Ga Nb Ga Ga Ga Nb Ga Ga Ga Nb Ga Ga Ga Nb Ga Ga Ga Nb Ga Ga Ga Nb Ga Ga Ga Nb Ga Ga Ga Nb Ga Ga Ga Nb Ga Ga Ga Nb Ga Ga Ga Nb Ga Ga Ga Nb Ga Ga Ga Nb Ga Ga Ga Nb Ga Ga Ga Nb Ga", "substrate_atoms": 54, "positions_from_the_learned_potential_A": [[1.87, 1.08, 6.81], [0.01, 19.38, 8.11], [0.0, 2.15, 9.4], [1.87, 1.08, 12.1], [0.0, 0.0, 13.4], [0.0, 2.15, 14.7], [1.87, 1.21, 17.11], [0.0, 0.01, 18.27], [0.01, 1.85, 19.96], [0.01, 4.31, 6.81], [1.87, 3.23, 8.11], [1.87, 5.38, 9.4], [3.73, 4.31, 12.1], [1.87, 3.23, 13.4], [1.87, 5.38, 14.7], [0.01, 4.35, 17.59], [1.88, 3.13, 18.78], [1.9, 5.06, 20.45], [1.87, 7.54, 6.81], [0.01, 6.46, 8.11], [0.0, 8.61, 9.4], [1.87, 7.54, 12.1], [0.0, 6.46, 13.4], [0.0, 8.61, 14.7], [1.83, 7.61, 17.61], [3.71, 6.51, 18.84], [3.71, 8.66, 20.16], [0.01, 10.77, 6.81], [1.87, 9.69, 8.11], [1.87, 11.84, 9.4], [3.73, 10.77, 12.1], [1.87, 9.69, 13.4], [1.87, 11.85, 14.7], [3.72, 10.91, 17.63], [1.85, 9.8, 18.91], [1.86, 12.05, 20.34], [1.87, 14.0, 6.81], [0.01, 12.92, 8.11], [0.0, 15.07, 9.4], [1.87, 14.0, 12.1], [0.0, 12.92, 13.4], [0.0, 15.08, 14.7], [1.86, 13.97, 17.38], [3.73, 13.12, 18.83], [0.0, 15.46, 19.92], [0.01, 17.23, 6.81], [1.87, 16.15, 8.11], [1.87, 18.31, 9.4], [3.73, 17.23, 12.1], [1.87, 16.15, 13.4], [1.87, 18.31, 14.7], [0.0, 17.2, 16.99], [1.87, 16.23, 18.38], [1.87, 18.36, 19.5], [1.87, 12.57, 33.29], [0.01, 14.51, 33.51], [0.01, 12.57, 31.08], [1.87, 14.51, 31.24], [0.0, 14.51, 28.99], [1.87, 12.57, 28.98], [1.87, 14.51, 26.78], [0.01, 12.58, 26.8], [1.87, 12.57, 24.61], [0.0, 14.5, 24.57], [0.01, 16.4, 22.47], [1.87, 14.5, 22.33], [1.87, 8.7, 33.29], [0.01, 10.64, 33.51], [0.01, 8.69, 31.08], [1.87, 10.63, 31.24], [0.0, 10.63, 28.99], [1.87, 8.7, 28.98], [1.87, 10.65, 26.84], [0.01, 8.69, 26.84], [1.87, 8.69, 24.75], [0.01, 10.64, 24.67], [0.01, 12.5, 22.46], [1.87, 10.51, 22.43], [1.87, 4.82, 33.29], [0.01, 6.76, 33.51], [0.01, 4.82, 31.08], [1.87, 6.75, 31.24], [0.0, 6.76, 28.99], [1.87, 4.82, 28.98], [1.87, 6.74, 26.86], [0.01, 4.8, 26.8], [1.88, 4.8, 24.66], [0.01, 6.74, 24.71], [0.01, 8.66, 22.71], [1.88, 6.85, 22.49], [1.87, 0.94, 33.29], [0.01, 2.88, 33.51], [0.01, 0.94, 31.08], [1.87, 2.88, 31.24], [0.0, 2.88, 28.99], [1.87, 0.94, 28.98], [1.87, 2.87, 26.82], [0.01, 0.93, 26.74], [1.87, 0.93, 24.59], [0.01, 2.89, 24.58], [0.01, 4.93, 22.52], [1.88, 2.9, 22.17], [1.87, 16.45, 33.29], [0.01, 18.39, 33.51], [0.01, 16.44, 31.08], [1.87, 18.38, 31.24], [0.0, 18.39, 28.99], [1.87, 16.45, 28.98], [1.87, 18.38, 26.8], [0.01, 16.45, 26.75], [1.87, 16.46, 24.56], [0.01, 18.38, 24.56], [0.01, 0.99, 22.51], [1.88, 18.39, 22.06]], "relaxed_positions_A": [[1.87, 1.08, 6.81], [0.01, 19.38, 8.11], [0.0, 2.15, 9.4], [1.87, 1.08, 12.1], [0.0, 0.0, 13.4], [0.0, 2.15, 14.7], [1.87, 1.25, 17.11], [0.0, 0.04, 18.24], [0.01, 1.86, 19.97], [0.01, 4.31, 6.81], [1.87, 3.23, 8.11], [1.87, 5.38, 9.4], [3.73, 4.31, 12.1], [1.87, 3.23, 13.4], [1.87, 5.38, 14.7], [0.0, 4.37, 17.63], [1.87, 3.15, 18.83], [1.92, 4.99, 20.58], [1.87, 7.54, 6.81], [0.01, 6.46, 8.11], [0.0, 8.61, 9.4], [1.87, 7.54, 12.1], [0.0, 6.46, 13.4], [0.0, 8.61, 14.7], [1.79, 7.57, 17.57], [3.67, 6.62, 18.76], [3.7, 8.71, 20.11], [0.01, 10.77, 6.81], [1.87, 9.69, 8.11], [1.87, 11.84, 9.4], [3.73, 10.77, 12.1], [1.87, 9.69, 13.4], [1.87, 11.85, 14.7], [3.71, 10.96, 17.64], [1.84, 9.83, 18.88], [1.86, 12.09, 20.36], [1.87, 14.0, 6.81], [0.01, 12.92, 8.11], [0.0, 15.07, 9.4], [1.87, 14.0, 12.1], [0.0, 12.92, 13.4], [0.0, 15.08, 14.7], [1.86, 13.97, 17.33], [3.72, 13.16, 18.8], [0.0, 15.47, 19.87], [0.01, 17.23, 6.81], [1.87, 16.15, 8.11], [1.87, 18.31, 9.4], [3.73, 17.23, 12.1], [1.87, 16.15, 13.4], [1.87, 18.31, 14.7], [0.0, 17.24, 16.93], [1.87, 16.24, 18.31], [1.87, 18.36, 19.46], [1.88, 12.52, 33.37], [0.02, 14.46, 33.59], [0.02, 12.52, 31.16], [1.89, 14.46, 31.32], [0.02, 14.46, 29.07], [1.88, 12.52, 29.06], [1.88, 14.46, 26.84], [0.02, 12.53, 26.87], [1.88, 12.52, 24.66], [0.02, 14.47, 24.62], [0.02, 16.36, 22.49], [1.88, 14.46, 22.3], [1.88, 8.65, 33.37], [0.02, 10.59, 33.59], [0.02, 8.64, 31.16], [1.89, 10.58, 31.32], [0.02, 10.58, 29.07], [1.88, 8.65, 29.06], [1.89, 10.6, 26.89], [0.02, 8.65, 26.9], [1.89, 8.63, 24.76], [0.02, 10.59, 24.71], [0.02, 12.45, 22.47], [1.88, 10.47, 22.47], [1.88, 4.77, 33.37], [0.02, 6.71, 33.59], [0.02, 4.76, 31.16], [1.89, 6.7, 31.32], [0.02, 6.7, 29.07], [1.88, 4.77, 29.06], [1.89, 6.7, 26.91], [0.02, 4.75, 26.89], [1.89, 4.75, 24.73], [0.02, 6.69, 24.74], [0.02, 8.62, 22.7], [1.89, 6.8, 22.45], [1.88, 0.89, 33.37], [0.02, 2.83, 33.59], [0.02, 0.89, 31.16], [1.89, 2.83, 31.32], [0.02, 2.83, 29.07], [1.88, 0.89, 29.06], [1.89, 2.82, 26.88], [0.02, 0.88, 26.83], [1.89, 0.85, 24.63], [0.03, 2.82, 24.69], [0.03, 4.81, 22.57], [1.89, 2.84, 22.41], [1.88, 16.4, 33.37], [0.02, 18.34, 33.59], [0.02, 16.39, 31.16], [1.89, 18.33, 31.32], [0.02, 18.33, 29.07], [1.88, 16.4, 29.06], [1.89, 18.33, 26.85], [0.02, 16.4, 26.82], [1.88, 16.42, 24.59], [0.02, 18.33, 24.57], [0.02, 0.97, 22.55], [1.89, 18.36, 22.05]], "largest_force_eV_per_A": 0.077}, "notes_on_the_results": {"warnings": ["PtSe₂ has few states at its Fermi level, which its faces, strain or doping can therefore move, and it's calculated without spin–orbit coupling. On this k-mesh its slab shows a gap of 0.35 eV, within which that level is unsure, and the standard errors allow half of it.", "The calculated cell of PtSe₂ differs in shape from its measured one by over 5%, so the fit and the strains may not be the real crystal's."]}, "run_times": ["structure search with the learned potential PET-MAD and D3 (114 atoms): 168 s on 16 vCPUs (AMD EPYC).", "r²SCAN+rVV10 relaxation of a slab in our DFT code, 5 runs (54 to 114 atoms): 66 to 1,053 s each on 16 vCPUs (Intel Xeon).", "r²SCAN+rVV10 single point of a slab in our DFT code, 4 runs (60 to 114 atoms): 142 to 731 s each on 60 vCPUs (Intel Xeon).", "r²SCAN+rVV10 single point of a slab in our DFT code (54 atoms): 430 s on 16 vCPUs (Intel Xeon)."]}